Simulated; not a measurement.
{"formula": "FeSi", "space_group": "P2_13", "property": "the electronic and static permittivities, Born charges and optical vibrations at Γ", "method": {"name": "the dielectric response, starting from the crystal as relaxed in PBE0", "program": "Our DFT code for the ground state", "in_general": "Perturbation theory gives the electronic permittivity and, except in most magnets, the Born charges. Where it can't take the ground state's functional, another stands in. Harmonic vibrations give the ions' part. Against measurements, r²SCAN's electronic permittivity was typically 5% off (HSE06's 2%), at worst 31% high or 66% low, and the top frequency 3%. Across 120 crystals, r²SCAN's static permittivity was typically 4% off below 20, and 21% above. Our DFT code gives the electrons' response and force constants. A repeat uses VASP. Our own scripts take slopes where runs give only forces or Berry phases, impose symmetry and sum rules, find the modes, and apply Gonze and Lee's formulas."}, "values": {"electronic_permittivity": null, "static_permittivity": null, "refractive_index": null, "birefringence": null, "lowest_optical_vibration_at_Γ_in_cm⁻¹": null, "highest_vibration_at_Γ_without_the_longitudinal_shift_in_cm⁻¹": null, "highest_vibration_at_Γ_with_the_longitudinal_shift_in_cm⁻¹": null}, "structure": {"cell": {"a": 4.495}, "sites": [["Fe", "4a", 0.1114, 0.1114, 0.1114], ["Si", "4a", 0.4037, 0.4037, 0.4037]], "relaxed_in": "PBE0", "starting_structure": "a calculated one from the Materials Project"}, "notes_on_the_results": {"notes": ["Permittivity: no result. Its electrons found their state only from a start with a U, so the response's own runs could settle in another."]}}